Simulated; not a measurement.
{"formula": "TlAgPuCl6", "space_group": "P-31c", "property": "effective masses", "method": {"name": "r²SCAN+rVV10 without spin–orbit coupling or phonons, as the bare bands' conductivity masses, averaged over each edge's carriers at 300 K", "program": "The DFT code and BoltzTraP2 26.3.1", "known_error": "We have no test on magnets or on bands as narrow as its electrons', whose masses depend strongly on the functional, and whose real carriers often hop as small polarons."}, "notes": ["A carrier's mass is the harmonic mean over directions.", "The distance to the next band is the least at one k-point, among the states within 0.1 eV of the edge.", "The masses are averaged over magnetic domains.", "The moments are held in their order, which a real crystal may have lost at 300 K. Another order, even of nearly the same energy, can halve or double a heavy mass.", "Values are capped at 50 mₑ. A heavier mass is only rough, and the interpolation's noise can make it far too light.", "In reality an actinide's 5f bands are much changed by spin–orbit coupling and by correlation, which are left out, so the figures for any edge that is made of them are only a rough guide.", "Coordinates of k are in the reciprocal axes of the conventional cell.", "The remaining notes are on the crystal's structure and ground state.", "A partly filled 5f shell has several states in r²SCAN, and a calculation can end in one that is up to 0.1 eV per atom above the lowest, with another gap and another ranking of the magnetic orders.", "r²SCAN puts the filled 5f levels of plutonium too high and the empty ones too low, so the real gap may be much wider than r²SCAN's, as it was by 1.5 to 2 eV in our tests of three dioxides.", "r²SCAN+rVV10 can choose the wrong magnetic order, or give one to a crystal that really has none."], "caution": "Some of these results are doubtful; see the notes after them.", "values": {"electron_mass_mₑ": "over 50", "electron_masses_by_direction_mₑ": {"in the ab plane": "over 50", "along c": "over 50"}, "electron_density_of_states_mass_mₑ": 18, "effective_density_of_conduction_states_at_300_K_per_cm3": 2e+21, "conduction_bottom_at": "near k = (0.46, −0.23, 0.44)", "distance_to_the_next_conduction_band_of_its_spin_eV": 0.28, "hole_mass_mₑ": 2.7, "hole_masses_by_direction_mₑ": {"in the ab plane": 2.6, "along c": 2.9}, "hole_density_of_states_mass_mₑ": 3.4, "effective_density_of_valence_states_at_300_K_per_cm3": 1.6e+20, "valence_top_at": "near k = (0.34, 0.34, 0.48)", "distance_to_the_next_valence_band_of_its_spin_eV": 0.04}, "structure": {"cell": {"a": 6.878, "c": 13.434}, "sites": [["Tl", "2b", 0, 0, 0], ["Ag", "2c", "1/3", "2/3", 0.25], ["Pu", "2d", "2/3", "1/3", 0.25], ["Cl", "12i", 0.0124, 0.3704, 0.6368]], "relaxed_in": "r²SCAN+rVV10", "starting_structure": "a calculated one from the Alexandria database"}, "ground_state": {"method": "r²SCAN+rVV10", "program": "dft", "energy_above_hull_meV_per_atom": 32, "magnetic_order": "antiferromagnetic", "kind_of_order_is_decided_in_this_method": false}, "notes_on_the_results": {"notes": ["Electrons, whose edge lies at a point near k = (0.46, −0.23, 0.44): 52 mₑ in the ab plane and 2900 along c, with a harmonic mean of 78. Their density-of-states mass, with all bands and valleys, is 18.3 mₑ. At the edge's own wavevector, the next band of its spin lies 0.32 eV higher. Among the states within 0.1 eV of the edge, that vertical distance falls to about 0.28 eV.", "The gap of these bands, 0.52 eV, is well under HSE06's, 1.52, so their edges may be other states than the real ones, or have other shapes.", "The remaining notes are on the crystal's structure and ground state.", "The ground state's moments on plutonium are the spins alone, without the orbital moments that spin–orbit coupling brings. The real moments on plutonium, and their order, may be quite different, or they may vanish.", "The magnetic order is undecided, since the lowest states are too close to rank with confidence.", "A distortion to a lower symmetry strains the crystal by up to 1.7% and shifts atoms by up to 0.05 Å, which is averaged out in the structure that is given."]}, "run_times": {"this_property": ["r²SCAN+rVV10 single point with band energies, 6 runs (18 atoms, 75 k-points, spin-polarised): from 73 s (bands at 34 k-points) to 10 min (bands at 320 k-points) on 16 vCPUs, summing to 28 min.", "BoltzTraP2, band interpolation and Boltzmann transport (18 atoms, 14 bands, 370 irreducible k-points): 4 s on 4 vCPUs (Intel Xeon).", "Together these used 7.4 vCPU-hours."]}}